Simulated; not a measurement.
{"formula": "AgCu2TaSe4", "space_group": "P-42m", "property": "point defect", "of": {"defect": "V on Ta's site"}, "method": {"name": "r²SCAN+rVV10 supercell at one k-point, searched from several starting structures in PBEsol, corrected for its size, and set against HSE06's band edges", "program": "VASP 6.6.1, with our DFT code for the band edges and the permittivity, and pydefect 0.10.1 for the correction", "known_error": "Twenty-nine levels of Ti to Cu, nearly all in tetrahedral semiconductors, were 0.2 eV from measured ones on average, but both in gaps of over 3.5 eV were 0.8 too high; formation energies were 0.5 eV off for Schottky and Frenkel pairs, nearly all in halides, and a like calculation of neutral oxygen vacancies was 0.8 eV off."}, "notes": ["Charges from +2 to −2 were calculated, in a supercell of 48 atoms whose images lie 10.0 Å apart. There, at one mean-value k-point, away from Γ, VASP relaxed 22 defect structures with PBEsol, and then, with r²SCAN+rVV10, the best at each charge that the defect held. A relaxation stops, often at its first step in the second functional, once it is predicted to gain under 4 meV more in the first or 8 meV in the second, and that gain is counted. One that runs out of steps may have up to 50 meV left. The size correction (after Kumagai and Oba) uses a static permittivity of 6.1 to 6.7 by axis.", "Where V has a partly filled d or f shell, its levels are less sure, since r²SCAN misplaces such a shell.", "An electron that might trap itself beside it wasn't sought. Only the nearest neighbours are listed, so longer bonds may be left out.", "The remaining notes are on the crystal's structure and ground state.", "r²SCAN+rVV10 puts Cu's and Ag's filled d levels too high, so such a compound's gap is typically 0.6 to 1.1 eV too narrow, and can close."], "caution": "Some of these results are doubtful; see the notes after them.", "values": {"host_band_gap_eV": 2.31, "stable_charges": [0, -1], "transition_levels": [{"charges": "0/-1", "above_valence_band_eV": 1.72, "below_conduction_band_eV": 0.59}], "formation_energy_with_fermi_level_at_valence_band_top_eV": {"0": 0.24, "-1": 1.96, "-2": 4.48}, "formation_energy_with_fermi_level_in_mid_gap_eV": 0.24, "growth_for_these_energies": {"favours_the_defect": "most", "chemical_potentials_from_elements_at_0_K_eV": {"V": -1.96, "Ta": -2.11}, "in_equilibrium_with": ["solid Cu₃TaSe₄ from the Materials Project", "solid Cu₆TaVSe₈ from the Materials Project"]}, "unpaired_electrons": {"0": 0, "-1": 1}, "capture_of_a_carrier": {"charge_before": -1, "captures": "hole", "zero_phonon_line_eV": 1.72, "relaxation_energy_eV": 0.1, "mean_phonon_energy_meV": 27, "huang_rhys_factor": 3.6, "classical_barrier_to_nonradiative_capture_eV": 6.91, "emission_peak_if_radiative_eV": 1.62, "emission_width_at_300_K_eV": 0.17}}, "structure": {"cell": {"a": 5.651, "c": 6.056}, "sites": [["Ag", "1a", 0, 0, 0], ["Cu", "2f", 0.5, 0, 0.5], ["Ta", "1c", 0, 0, 0.5], ["Se", "4n", 0.2555, 0.2555, 0.2748]], "relaxed_in": "r²SCAN+rVV10", "starting_structure": "a calculated one, made by putting other elements into a structure from the Materials Project or the Crystallography Open Database and relaxing it with the learned potential PET-OMat"}, "ground_state": {"method": "r²SCAN+rVV10", "program": "our DFT code", "energy_above_hull_meV_per_atom": 0, "magnetic_order": "none"}, "notes_on_the_results": {"notes": ["Aligned by the mean electrostatic potential, HSE06's valence-band top lies 0.43 eV below r²SCAN+rVV10's, and its conduction-band bottom 0.21 eV above r²SCAN+rVV10's, whose gap is 1.68 eV with the supercell's settings. These values leave out spin–orbit coupling, which narrows the ground state's gap by 0.03 eV. Unless it is said below, a deep level stays put while those edges move, so its depth changes by that edge's shift.", "At a charge of 0, it has 4 Se at 2.37 Å and 4 Cu at 2.79 Å, where Ta had 4 Se at 2.46 Å and 4 Cu at 2.83 Å. At a charge of −1, with one unpaired electron and 84% of the atoms' spin on one V, it has 4 Se at 2.42 Å and 4 Cu at 2.80 Å, where Ta had 4 Se at 2.46 Å and 4 Cu at 2.83 Å.", "At a charge of −1 the defect can capture a hole from the valence-band top, which frees 1.72 eV. The atoms then move, by 1.1 amu^½ Å in mass-weighted distance, and give 0.10 eV to phonons, so the emission peaks at 1.62 eV. By the forces that set off that motion, the phonons' mean energy is 27 meV, and so the Huang–Rhys factor is 3.6. That makes the band 0.12 eV wide at half its height in the cold, and 0.17 eV at 300 K. The two states' parabolas cross 6.9 eV up, which is the classical barrier to capture without light. Any error in HSE06's gap passes into these energies. Stiff modes rule the phonons' mean energy, so the Huang–Rhys factor is a lower bound. This isn't the light of a transition within V's own d or f shells, which wasn't calculated. In our tests in GaN, this method's emission peaks were 0.15 to 0.9 eV too low.", "These numbers aren't settled, and are only for information. With the Fermi level at the valence-band top, the formation energy came out at 1.94 eV at a charge of +1.", "With the Fermi level less than 0.35 eV below the conduction-band bottom its energy is below zero, so it would form until it had pushed the Fermi level back."]}, "run_times": {"this_property": ["Our DFT code, r²SCAN single point, 2 runs (8 atoms): 6 s (48 k-points) and 15 s (192 k-points) on 4 vCPUs (AMD EPYC).", "Our DFT code, r²SCAN single point with band energies, 2 runs (8 atoms, 48 k-points): 6 s (bands at 13 k-points) and 16 s (bands at 41 k-points) on 4 vCPUs (AMD EPYC).", "Our DFT code, HSE06 single point with band energies (8 atoms, 54 k-points, bands at 8 k-points): 92 s on 16 vCPUs (Intel Xeon).", "Our DFT code, r²SCAN single point with band energies (8 atoms, 5×5×5 k-mesh, bands at 4 k-points): 7 s on 4 vCPUs (AMD EPYC).", "Our DFT code, r²SCAN DFPT Γ-point phonons, permittivity and Born charges with their ground state (8 atoms, 5×5×5 k-mesh, further k-points of its own for the field's response): 52 s on 16 vCPUs (Intel Xeon).", "pydefect, finite-size charge corrections, 24 runs: 2 to 3 s each on 4 vCPUs (AMD EPYC), summing to 49 s.", "Its runs, timed or not, include those on the perfect crystal, and any on an element, but not those behind its hull of competing phases."]}}